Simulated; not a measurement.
{"formula": "KSrFeAmO6", "space_group": "F-43m", "property": "magnetic ground state among collinear orders", "method": {"name": "r²SCAN+U (U = 2.5 eV on Fe)", "program": "dft", "known_error": "On oxides and halides with a U in our tests, it told rightly whether a magnet has a net moment or is an antiferromagnet in 158 of 184, missed measured ordered moments by 0.3 μB on average, and gave an order to 10 of 11 that really have none."}, "notes": ["The moments are spins alone, and a site's is that within a sphere whose radius is about 0.4 of its atom's shortest bond.", "The values with spin–orbit coupling rest on a further run, with no atom moved and the spins started along c. All the others leave it out.", "Nearly all the compounds of Am from which the hull is built are copies of like elements' compounds, so a missing competing phase is likelier than usual.", "A partly filled 5f shell has several states in r²SCAN, and a calculation can end in one that is up to 0.1 eV per atom above the lowest, with another gap and another ranking of the magnetic orders. In our tests against measurement, r²SCAN bound trivalent americium too weakly, by about 0.8 eV for each Am atom, and tetravalent by 0.4. So it can make americium divalent where it really isn't.", "The moments on americium are the spins alone, without the orbital moment. In trivalent americium, the usual kind, the orbital moment cancels the spin, so americium may really have no moment.", "The fillings of the 5f orbitals in these states weren't compared, so some of the difference between them may not be a coupling of the spins.", "r²SCAN puts the filled 5f levels of americium too high and the empty ones too low, so the real gap may be much wider than r²SCAN's, as it was by 1.5 to 2 eV in our tests of three dioxides."], "caution": "Some of these results are doubtful; see the notes after them.", "values": {"magnetic_order": "ferromagnetic", "kind_of_order_is_decided_in_this_method": true, "net_moment_μB_per_formula_unit": 8.0, "magnetisation_T": 0.7, "site_moments_μB": {"Fe": 3.79, "Am": 3.52, "O": [0.04, -0.08]}, "with_spin_orbit": {"sizes_of_spin_moments_μB": {"Fe": 3.8, "Am": 3.3}, "net_spin_moment_μB_per_formula_unit": 7.86}, "without_it_on_the_same_k_points": {"sizes_of_spin_moments_μB": {"Fe": 3.79, "Am": 3.52}, "net_spin_moment_μB_per_formula_unit": 8.0}, "list_of_orders_from_another_structure_or_filling": [{"order": "parallel spins", "energy_meV_per_magnetic_atom": 0}, {"order": "spins opposed in none of the Am–Fe pairs at 4.05 Å and all at 4.07 Å", "energy_meV_per_magnetic_atom": 40}, {"order": "spins opposed in half of the Am–Fe pairs at 4.05 Å and none at 4.07 Å", "energy_meV_per_magnetic_atom": 107}, {"order": "spins opposed in half of the Am–Fe pairs at 4.05 Å and all at 4.07 Å", "energy_meV_per_magnetic_atom": 149}, {"order": "Am opposed to Fe (spins opposed in all of the Am–Fe pairs at 4.05 Å and all at 4.07 Å)", "energy_meV_per_magnetic_atom": 269}]}, "structure": {"cell": {"a": 8.112}, "sites": [["K", "4a", 0, 0, 0], ["Sr", "4b", 0.5, 0.5, 0.5], ["Fe", "4c", 0.25, 0.25, 0.25], ["Am", "4d", 0.75, 0.75, 0.75], ["O", "24g", 0.0051, 0.25, 0.25]], "relaxed_in": "r²SCAN+U (U = 2.5 eV on Fe)", "starting_structure": "a guess, made by putting other elements into another crystal's structure, with its cell estimated from like compounds, by learned potentials and a fit to DFT's volumes"}, "ground_state": {"method": "r²SCAN+U", "program": "dft", "energy_above_hull_meV_per_atom": 45}, "notes_on_the_results": {"notes": ["By their coarse meshes of k-points, the list's energies can be several meV off.", "The runs in the list of orders had another structure, spin state or filling of the orbitals than the ground state, so their energies don't measure the coupling of its spins.", "The pairs that O bridges at over 140° are Am–O–Fe at 4.06 Å (180°).", "This is the lowest state found from 21 collinear starts. The list's distances and energies, per Fe or Am atom, are from rougher runs with fewer k-points, on one structure close to the final one. With the two compared states relaxed and with the full k-points, the best other state (spins opposed in 1/4 of the pairs at 4.05 Å and none at 4.07 Å) lies 21 meV per Fe or Am atom higher. The list leaves out further states, from +223 up.", "Parallel spins gain 53 meV per Fe or Am atom on leaving the crystal's symmetry, under which the electrons share a degenerate level's orbitals equally. That comes from filling some of those orbitals rather than others, together with the distortion, and mostly from the filling if the atoms hardly move.", "A distortion to a lower symmetry strains the crystal by up to 0.4% and shifts atoms by up to 0.06 Å, which is averaged out in the structure that is given. Before that averaging, Am has 6 O (4 at 2.04 and 2 at 2.14 Å); Fe has 6 O (2 at 1.94 and 4 at 2.01 Å).", "The electrons with a U may settle in several states, and this is the lowest that a search found in this cell."]}}